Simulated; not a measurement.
{"formula": "CaScAgSn", "space_group": "F-43m", "property": "band gap", "method": {"name": "HSE06, without phonons or spin–orbit coupling", "program": "dft", "known_error": "In our tests HSE06 closed several narrow gaps, of up to 0.3 eV, and an optical one of 0.75 eV. A zero can also be false where the real crystal has a lower symmetry."}, "values": {"band_gap_eV": 0.0, "band_gap_with_spin_orbit_eV": null}, "structure": {"cell": {"a": 7.218}, "sites": [["Ca", "4a", 0, 0, 0], ["Sc", "4b", 0.5, 0.5, 0.5], ["Ag", "4c", 0.25, 0.25, 0.25], ["Sn", "4d", 0.75, 0.75, 0.75]], "relaxed_in": "r²SCAN", "starting_structure": "a calculated one from the Alexandria database"}, "ground_state": {"method": "r²SCAN", "program": "dft", "energy_above_hull_meV_per_atom": 104, "band_gap_eV": 0.0, "band_gap_with_spin_orbit_eV": 0.0, "magnetic_order": "none"}, "notes_on_the_results": {"notes": ["HSE06 with spin–orbit coupling wasn't run, since so plain a metal would have no gap with it either."]}, "run_times": {"this_property": ["HSE06 single point with band energies (4 atoms, 6×6×6 k-mesh, bands at 6 k-points): 20 s on 16 vCPUs (AMD EPYC)."]}}